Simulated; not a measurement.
{"formula": "InS", "space_group": "Pnnm", "property": "elastic stiffness", "method": {"name": "r²SCAN, from the stresses under strains of about 1% with the atoms relaxed, at 0 K", "program": "dft", "known_error": "In our tests of r²SCAN on semiconductors and insulators without moments, the bulk modulus was typically 6% from the measured one (167 crystals), and the shear modulus 4%, mostly too high (57)."}, "notes": ["The constants are the independent ones, in Voigt's notation, with x along a and y in the plane of a and b.", "The first three moduli are a polycrystal's, as Hill's means of Reuss's and Voigt's bounds, and they give the sound speeds and the Debye temperature. The hydrostatic bulk modulus is a single crystal's, in the limit of zero pressure. The minimum conductivity is Cahill's estimate of what vibrations alone would carry in the same solid fully disordered, at high temperature, and isn't the crystal's.", "An elastically stable crystal can still have unstable vibrations.", "The remaining notes are on the crystal's structure and ground state.", "The gap in r²SCAN is typically 20 to 30% too narrow, by our tests."], "caution": "Some of these results are doubtful; see the notes after them.", "values": {"bulk_modulus_GPa": 27.4, "shear_modulus_GPa": 19.5, "young_modulus_GPa": 47.2, "poisson_ratio": 0.21, "elastically_stable": true, "elastic_constants_GPa": {"C11": 20.5, "C12": 26.5, "C13": 15.9, "C22": 112, "C23": 11.0, "C33": 77.1, "C44": 18.2, "C55": 19.3, "C66": 30.1}, "density_g_per_cm3": 4.91, "hydrostatic_bulk_modulus_GPa": 19.8, "bulk_modulus_bounds_GPa": [19.8, 35.1], "shear_modulus_bounds_GPa": [15.0, 23.9], "universal_anisotropy_index": 3.7, "bulk_over_shear_modulus": 1.41, "young_moduli_along_x_y_z_GPa": [11.9, 75.8, 63.6], "linear_compressibilities_along_x_y_z_per_TPa": [50.9, -3.42, 2.96], "longitudinal_sound_speed_km_per_s": 3.3, "transverse_sound_speed_km_per_s": 1.99, "mean_sound_speed_km_per_s": 2.2, "debye_temperature_K": 225, "minimum_lattice_thermal_conductivity_W_per_m_K": 0.48}, "measured": ["Measured: density 5.18 g/cm³.", "Measured: density 5.2 g/cm³ (orthorhombic, 298 K)."], "structure": {"cell": {"a": 4.707, "b": 10.658, "c": 3.963}, "sites": [["In", "4g", 0.124, 0.1194, 0], ["S", "4g", 0.042, 0.6553, 0]], "relaxed_in": "r²SCAN", "starting_structure": "a calculated one from the Materials Project"}, "ground_state": {"method": "r²SCAN", "program": "dft", "energy_above_hull_meV_per_atom": 0, "magnetic_order": "none"}, "notes_on_the_results": {"notes": ["The crystal is so anisotropic that its polycrystal's moduli are only a rough guide.", "The remaining notes are on the crystal's structure and ground state.", "The crystal's relaxation began in space group P2_1/c with 8 atoms in the primitive cell, and ended within 0.03 Å of the higher symmetry of space group Pnnm."]}, "run_times": {"this_property": ["r²SCAN relaxation in a fixed cell for the elastic constants, 6 runs (8 atoms, 100 k-points): from 8 s to 48 s (both of those: 5 steps) on 16 vCPUs, summing to 2.5 min.", "r²SCAN relaxation in a fixed cell for the elastic constants (8 atoms, 100 k-points, 1 step): 11 s on 4 vCPUs (Intel Xeon).", "Together these used 40 vCPU-minutes."]}}